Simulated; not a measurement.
{"formula": "SrSc2S4", "space_group": "Pnma", "property": "point defect", "of": {"defect": "interstitial Sr"}, "method": {"name": "r²SCAN supercell at one k-point, searched from several starting structures in PBEsol, corrected for its size, and set against HSE06's band edges", "program": "VASP 6.6.1, with our DFT code for the band edges and the permittivity, and pydefect 0.10.1 for the correction", "known_error": "This sort of defect wasn't checked systematically, but donors' levels deeper than 0.1 eV were 0.4 eV from measured ones on average, and anion vacancies' 0.6 eV; formation energies were 0.5 eV off for Schottky and Frenkel pairs, nearly all in halides, and a like calculation of neutral oxygen vacancies was 0.8 eV off."}, "notes": ["Charges from +2 to 0 were calculated, in a supercell of 84 atoms whose images lie 11.4 Å apart. There, at one mean-value k-point, away from Γ, VASP relaxed six defect structures with PBEsol, and then, with r²SCAN, the best at each charge that the defect held. A relaxation stops, often at its first step in the second functional, once it is predicted to gain under 4 meV more in the first or 8 meV in the second, and that gain is counted. One that runs out of steps may have up to 50 meV left. The size correction (after Kumagai and Oba) uses a static permittivity of 15.1 to 18.8 by axis.", "Only its likeliest places were calculated, so a lower one may have been missed. Only the nearest neighbours are listed, so longer bonds may be left out.", "The remaining notes are on the crystal's structure and ground state.", "The gap in r²SCAN is typically 20 to 30% too narrow, by our tests."], "caution": "Some of these results are doubtful; see the notes after them.", "values": {"host_band_gap_eV": 2.33, "stable_charges": [2, 1], "further_charges_may_be_stable": true, "transition_levels": [{"charges": "+2/+1", "above_valence_band_eV": null, "below_conduction_band_eV": null}], "formation_energy_with_fermi_level_at_valence_band_top_eV": {"+2": 0.59, "+1": null}, "formation_energy_with_fermi_level_in_mid_gap_eV": 2.92, "growth_for_these_energies": {"favours_the_defect": "most", "chemical_potentials_from_elements_at_0_K_eV": {"Sr": -2.39}, "in_equilibrium_with": ["solid SrS from the Materials Project", "solid Sc₅S₆ from Alexandria"]}, "opposite_growth": {"chemical_potentials_from_elements_at_0_K_eV": {"Sr": -5.2}, "in_equilibrium_with": ["elemental S", "solid Sc₂S₃ from the Materials Project"], "adds_to_formation_energy_eV": 2.81}, "unpaired_electrons": {"+2": 0, "+1": 1}}, "structure": {"cell": {"a": 11.692, "b": 3.793, "c": 13.707}, "sites": [["Sr", "4c", 0.2392, 0.25, 0.1661], ["Sc", "4c", 0.0598, 0.25, 0.3903], ["Sc", "4c", 0.0811, 0.25, 0.9014], ["S", "4c", 0.0863, 0.25, 0.5747], ["S", "4c", 0.2964, 0.25, 0.8398], ["S", "4c", 0.3777, 0.25, 0.5269], ["S", "4c", 0.4721, 0.25, 0.2844]], "relaxed_in": "r²SCAN", "starting_structure": "a measured one from the Crystallography Open Database"}, "ground_state": {"method": "r²SCAN", "program": "our DFT code", "energy_above_hull_meV_per_atom": 0, "magnetic_order": "none"}, "notes_on_the_results": {"notes": ["Aligned by the mean electrostatic potential, HSE06's valence-band top lies 0.34 eV below r²SCAN's, and its conduction-band bottom 0.26 eV above r²SCAN's, whose gap is 1.73 eV with the supercell's settings. Unless it is said below, a deep level stays put while those edges move, so its depth changes by that edge's shift.", "It isn't known whether the defect can turn negative.", "At a charge of +2, it has 5 S at 2.57 to 2.80 Å and 1 Sr at 2.96 Å. At a charge of +1 the defect has the localised electron. 37% of its orbital is on one Sc, with 21% in all on two more Sc nearby. The first Sc's 6 bonds to S, of 2.57 to 2.69 Å, lengthen by between 0.02 and 0.11 Å.", "From its element at 0 K, whatever else that would form, it costs 2.39 eV less.", "The following capture's numbers are only for information, and aren't settled, since the energy of one of its two charges isn't. At a charge of +1 the defect can capture a hole from the valence-band top, which frees 2.18 eV. The atoms then move, by 1.3 amu^½ Å in mass-weighted distance, and give 0.39 eV to phonons, so the emission peaks at 1.79 eV. Of that relaxation, 0.15 eV is the correction for the cell's size, mostly for the ions' polarisation beyond it. The motion and its forces are only those within the cell. By the forces that set off that motion, the phonons' mean energy is 38 meV, and so the Huang–Rhys factor is 10. That makes the band 0.29 eV wide at half its height in the cold, and 0.36 eV at 300 K. The two states' parabolas cross 2.0 eV up, which is the classical barrier to capture without light. Any error in HSE06's gap passes into these energies.", "At a charge of +1 the electron is loosely trapped. In our tests such ones came out up to 1.1 eV deeper than in HSE06, so that charge's energy and levels aren't settled. Whether a charge more negative than +1 is stable isn't known, since that turns on an energy that this method can't give.", "These numbers aren't settled, and are only for information. With the Fermi level at the valence-band top, the formation energy came out at 2.77 eV at a charge of +1 and 5.07 eV or less at 0. A bound isn't a run's energy, but that of the next charge with a weakly bound carrier added. A localised carrier's energy is from an orbital of the distorted cell without it, and moves with its band edge from r²SCAN to HSE06. Counted from the valence-band top, the runs put the level (+2/+1) at 2.18 eV."]}, "run_times": {"this_property": ["Our DFT code, r²SCAN single point (28 atoms, 20 k-points): 49 s on 4 vCPUs (Intel Xeon Platinum 8259CL).", "Our DFT code, HSE06 single point with band energies (28 atoms, 24 k-points, bands at 2 k-points): 4.1 min on 32 vCPUs (AMD EPYC).", "Our DFT code, r²SCAN single point with band energies (28 atoms, 48 k-points, bands at 4 k-points): 11 s on 16 vCPUs (AMD EPYC).", "Our DFT code, r²SCAN DFPT Γ-point phonons, permittivity and Born charges with their ground state (28 atoms, 24 k-points, further k-points of its own for the field's response): 2.6 min on 16 vCPUs (AMD EPYC).", "pydefect, finite-size charge corrections, 10 runs: 2 to 3 s each on 4 vCPUs (AMD EPYC), summing to 27 s.", "Its runs, timed or not, include those on the perfect crystal, and any on an element, but not those behind its hull of competing phases."]}}